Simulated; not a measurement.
{"formula": "NbV3W4", "space_group": "P4/mmm", "property": "electric field gradients and quadrupole couplings", "method": {"name": "r²SCAN", "program": "dft", "known_error": "In our tests on 74 crystals, 83 quadrupole couplings of various elements lay typically 10% from the measured ones, and within 25% four times in five, though small ones can be far off."}, "notes": ["Spin–orbit coupling is left out, which can move the gradients at and beside W. In our tests it moved some heavy elements' by next to nothing, and Bi's in Bi₂Se₃ by over half."], "caution": "Some of these results are doubtful; see the notes after them.", "structure": {"cell": {"a": 4.394, "c": 6.227}, "sites": [["Nb", "1a", 0, 0, 0], ["V", "1b", 0, 0, 0.5], ["V", "1c", 0.5, 0.5, 0], ["V", "1d", 0.5, 0.5, 0.5], ["W", "4i", 0, 0.5, 0.2559]], "relaxed_in": "r²SCAN", "starting_structure": "a calculated one from the Alexandria database"}, "values": {"sites": null}, "ground_state": {"method": "r²SCAN", "program": "dft", "energy_above_hull_meV_per_atom": 56, "magnetic_order": "none"}, "notes_on_the_results": {"notes": ["The gradients are for atoms at rest. Vzz is the tensor's principal value of largest size, in 10²¹ V/m², and η its asymmetry. C_Q is the size of eQVzz/h, for ⁹³Nb, which has spin 9/2 and Q = −320 mb (Stone, IAEA, INDC(NDS)-0833, 2021). A site's number counts its element's sites in the structure's order. None is given as a value, since a gradient at Nb didn't settle.", "The gradient at Nb didn't settle, since its Vzz of about −0.17 changes by 0.14 on a coarser mesh of k-points.", "Vzz at other sites: V1 −0.55, V2 +0.40, V3 −0.12, W −2.03.", "At another element's site that isn't called unsure, a coarser mesh of k-points may change the gradient by up to a quarter, or by 0.04 × 10²¹ V/m² where it is small."]}, "run_times": {"this_property": ["r²SCAN single point with electric field gradients (8 atoms, 3,042 k-points): 15 s on 16 vCPUs (AMD EPYC).", "r²SCAN single point with electric field gradients (8 atoms, 1,536 k-points): 33 s on 4 vCPUs (Intel Xeon).", "Together these used 6.2 vCPU-minutes."]}}